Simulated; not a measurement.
{"material": "amorphous Ge₀.₉Ti₀.₁O₂ on GaN", "family": "amorphous insulators on GaN and silicon carbide", "design": {"channel": "GaN", "host": "Ge", "guest": "Ti", "share": 0.1, "nitrogen": 0}, "what": "one periodic stack of amorphous Ge₀.₉Ti₀.₁O₂ and GaN(0001), with two interfaces", "formula": "Ga120Ti4Ge36H18N120O89", "method": "Quenched from the melt with the learned potential PET-MAD, and partly relaxed in r²SCAN with the channel's inner planes held. The barriers use this stack's line-up, HSE06 edges for the channel, and dielectric-dependent PBE0 edges for the vibrating glass. The channel is two mirrored halves, whose backs are capped with hydrogen and face each other across a gap.", "check_against_measurements": {"summary": "Barriers for holes were compared with 18 photoemission values from three groups, mostly of simple oxides on GaN. A change of insulator within one group's values was 0.63 eV off, against 1.03 eV for predicting no change, but among the metal oxides alone it was hardly better than predicting no change. Barriers for electrons failed the same check (1.6 eV off, no better than no change), and oxynitrides, the interface's own dipole and the other properties are unchecked.", "properties": {"barrier for holes": {"bar": "missed, with an error in a change of 0.63 eV, where 0.5 was allowed and predicting no change gives 1.03", "least_change_taken_as_resolved": "0.65 eV"}}, "failed": {"barrier for electrons": "an error in a change of 1.63 eV, against a bar of 0.50 and 1.60 for predicting no change"}}, "known_limit": "Against 12 measured cases on GaN and SiC, ten of this method's conduction edges were within about 0.8 eV, as often high as low. MgO's was about 3 eV too low, and that of an oxide of Al and Ti 1.5 eV too high. So a change in the barrier for electrons between insulators was no better than predicting none.", "caveats": ["By our own rule, a cell is partly crystallised if its cations' strongest Bragg peak is over half a perfect crystal's. Glassy ones have 0.15 to 0.4 of it, and some lie between.", "The hybrid's gaps of these glasses can miss those of real films by about 2 eV either way. Silica's is 9.9 eV against a measured 8.9 (Afanas'ev and Stesmans, 2000), and MgO's barriers on GaN are 2.3 eV for holes and 0.1 for electrons, against a measured 1.2 and 2.8 (Supardan and colleagues, 2019)."], "quench_ps": 13.8, "partly_crystallised": false, "strongest_bragg_peak_of_the_cations": 0.21, "barriers_ev": {"electrons": 0.752, "holes": 2.84}, "r2scan_gap_at_one_k_point_ev": 1.598, "largest_force_left_ev_angstrom": 0.12, "structure_from_learned_potential": {"lattice_angstrom": [[9.567, 5.524, 0.0], [-9.567, 5.524, 0.0], [0.0, 0.0, 48.739]], "sites_fractional": [["Ga", 0.003, 0.4996, 0.5745], ["Ga", 0.1667, 0.8312, 0.5738], ["Ga", 0.0042, 0.9999, 0.5775], ["Ga", 0.1651, 0.3308, 0.5737], ["Ga", 0.3361, 0.6679, 0.5749], ["Ga", 0.3354, 0.1665, 0.5739], ["Ga", 0.5047, 0.5068, 0.5777], ["Ga", 0.6688, 0.8386, 0.5757], ["Ga", 0.4998, 0.0003, 0.5755], ["Ga", 0.6689, 0.3364, 0.578], ["Ga", 0.8327, 0.6703, 0.577], ["Ga", 0.8338, 0.1672, 0.577], ["N", 0.1676, 0.6648, 0.5615], ["N", 0.3351, 0.9994, 0.5612], ["N", 0.168, 0.1657, 0.5618], ["N", 0.334, 0.4984, 0.5629], ["N", 0.5016, 0.8359, 0.5622], ["N", 0.5032, 0.3377, 0.5636], ["N", 0.6679, 0.6711, 0.5619], ["N", 0.8386, 0.0038, 0.5634], ["N", 0.6675, 0.1685, 0.5635], ["N", 0.8362, 0.5033, 0.5637], ["N", 0.0007, 0.8339, 0.5627], ["N", 0.9978, 0.3313, 0.5618], ["Ga", 0.1668, 0.6663, 0.522], ["Ga", 0.3339, 0.9998, 0.5219], ["Ga", 0.1662, 0.1657, 0.5223], ["Ga", 0.3342, 0.4997, 0.5228], ["Ga", 0.5006, 0.8339, 0.5225], ["Ga", 0.5012, 0.3349, 0.5233], ["Ga", 0.6668, 0.6672, 0.5227], ["Ga", 0.8345, 0.0007, 0.5232], ["Ga", 0.667, 0.1673, 0.5232], ["Ga", 0.8334, 0.5008, 0.5232], ["Ga", 0.9994, 0.8334, 0.5228], ["Ga", 0.9991, 0.3325, 0.5222], ["N", 0.0, 0.5, 0.5093], ["N", 0.1667, 0.8333, 0.5093], ["N", 0.0, 0.0, 0.5093], ["N", 0.1667, 0.3333, 0.5093], ["N", 0.3333, 0.6667, 0.5093], ["N", 0.3333, 0.1667, 0.5093], ["N", 0.5, 0.5, 0.5093], ["N", 0.6667, 0.8333, 0.5093], ["N", 0.5, 0.0, 0.5093], ["N", 0.6667, 0.3333, 0.5093], ["N", 0.8333, 0.6667, 0.5093], ["N", 0.8333, 0.1667, 0.5093], ["Ga", 0.0, 0.5, 0.4691], ["Ga", 0.1667, 0.8333, 0.4691], ["Ga", 0.0, 0.0, 0.4691], ["Ga", 0.1667, 0.3333, 0.4691], ["Ga", 0.3333, 0.6667, 0.4691], ["Ga", 0.3333, 0.1667, 0.4691], ["Ga", 0.5, 0.5, 0.4691], ["Ga", 0.6667, 0.8333, 0.4691], ["Ga", 0.5, 0.0, 0.4691], ["Ga", 0.6667, 0.3333, 0.4691], ["Ga", 0.8333, 0.6667, 0.4691], ["Ga", 0.8333, 0.1667, 0.4691], ["N", 0.1667, 0.6667, 0.456], ["N", 0.3333, 1.0, 0.456], ["N", 0.1667, 0.1667, 0.456], ["N", 0.3333, 0.5, 0.456], ["N", 0.5, 0.8333, 0.456], ["N", 0.5, 0.3333, 0.456], ["N", 0.6667, 0.6667, 0.456], ["N", 0.8333, 1.0, 0.456], ["N", 0.6667, 0.1667, 0.456], ["N", 0.8333, 0.5, 0.456], ["N", 0.0, 0.8333, 0.456], ["N", 1.0, 0.3333, 0.456], ["Ga", 0.1667, 0.6667, 0.4158], ["Ga", 0.3333, 1.0, 0.4158], ["Ga", 0.1667, 0.1667, 0.4158], ["Ga", 0.3333, 0.5, 0.4158], ["Ga", 0.5, 0.8333, 0.4158], ["Ga", 0.5, 0.3333, 0.4158], ["Ga", 0.6667, 0.6667, 0.4158], ["Ga", 0.8333, 1.0, 0.4158], ["Ga", 0.6667, 0.1667, 0.4158], ["Ga", 0.8333, 0.5, 0.4158], ["Ga", 0.0, 0.8333, 0.4158], ["Ga", 1.0, 0.3333, 0.4158], ["N", 0.0, 0.5, 0.4027], ["N", 0.1667, 0.8333, 0.4027], ["N", 0.0, 0.0, 0.4027], ["N", 0.1667, 0.3333, 0.4027], ["N", 0.3333, 0.6667, 0.4027], ["N", 0.3333, 0.1667, 0.4027], ["N", 0.5, 0.5, 0.4027], ["N", 0.6667, 0.8333, 0.4027], ["N", 0.5, 0.0, 0.4027], ["N", 0.6667, 0.3333, 0.4027], ["N", 0.8333, 0.6667, 0.4027], ["N", 0.8333, 0.1667, 0.4027], ["Ga", 0.0, 0.5, 0.3625], ["Ga", 0.1667, 0.8333, 0.3625], ["Ga", 0.0, 0.0, 0.3625], ["Ga", 0.1667, 0.3333, 0.3625], ["Ga", 0.3333, 0.6667, 0.3625], ["Ga", 0.3333, 0.1667, 0.3625], ["Ga", 0.5, 0.5, 0.3625], ["Ga", 0.6667, 0.8333, 0.3625], ["Ga", 0.5, 0.0, 0.3625], ["Ga", 0.6667, 0.3333, 0.3625], ["Ga", 0.8333, 0.6667, 0.3625], ["Ga", 0.8333, 0.1667, 0.3625], ["N", 0.1667, 0.6667, 0.3494], ["N", 0.3333, 1.0, 0.3494], ["N", 0.1667, 0.1667, 0.3494], ["N", 0.3333, 0.5, 0.3494], ["N", 0.5, 0.8333, 0.3494], ["N", 0.5, 0.3333, 0.3494], ["N", 0.6667, 0.6667, 0.3494], ["N", 0.8333, 1.0, 0.3494], ["N", 0.6667, 0.1667, 0.3494], ["N", 0.8333, 0.5, 0.3494], ["N", 0.0, 0.8333, 0.3494], ["N", 1.0, 0.3333, 0.3494], ["H", 0.3333, 1.0, 0.3285], ["H", 0.1667, 0.1667, 0.3285], ["H", 0.3333, 0.5, 0.3285], ["H", 0.5, 0.8333, 0.3285], ["H", 0.6667, 0.6667, 0.3285], ["H", 0.6667, 0.1667, 0.3285], ["H", 0.8333, 0.5, 0.3285], ["H", 0.0, 0.8333, 0.3285], ["H", 1.0, 0.3333, 0.3285], ["Ga", 0.9912, 0.4963, 0.0021], ["Ga", 0.1736, 0.8377, 0.998], ["Ga", 0.0077, 0.0046, 0.0], ["Ga", 0.1632, 0.3374, 0.9982], ["Ga", 0.3347, 0.6661, 0.9999], ["Ga", 0.3466, 0.1747, 0.0007], ["Ga", 0.4972, 0.503, 0.0027], ["Ga", 0.6714, 0.8378, 0.9992], ["Ga", 0.5007, 0.0016, 0.9985], ["Ga", 0.6641, 0.3344, 0.0029], ["Ga", 0.8334, 0.6691, 0.9996], ["Ga", 0.8364, 0.1724, 0.001], ["N", 0.1649, 0.6658, 0.0118], ["N", 0.3361, 0.0021, 0.0135], ["N", 0.1758, 0.1742, 0.0115], ["N", 0.3284, 0.4992, 0.014], ["N", 0.5039, 0.8349, 0.0125], ["N", 0.5045, 0.3419, 0.0158], ["N", 0.6673, 0.6716, 0.0127], ["N", 0.8364, 0.0021, 0.0131], ["N", 0.6666, 0.1681, 0.0126], ["N", 0.828, 0.5041, 0.0146], ["N", 0.0044, 0.8348, 0.0119], ["N", 0.0006, 0.3334, 0.015], ["Ga", 0.1669, 0.667, 0.0525], ["Ga", 0.3336, 0.9999, 0.053], ["Ga", 0.1685, 0.1687, 0.0524], ["Ga", 0.3315, 0.4993, 0.0534], ["Ga", 0.5009, 0.8336, 0.0527], ["Ga", 0.5003, 0.3341, 0.0546], ["Ga", 0.6672, 0.6678, 0.0531], ["Ga", 0.8336, 0.9998, 0.053], ["Ga", 0.6664, 0.1661, 0.0532], ["Ga", 0.8326, 0.5008, 0.054], ["Ga", 0.0013, 0.8336, 0.0525], ["Ga", 0.0007, 0.333, 0.0539], ["N", 0.0, 0.5, 0.0664], ["N", 0.1667, 0.8333, 0.0664], ["N", 0.0, 0.0, 0.0664], ["N", 0.1667, 0.3333, 0.0664], ["N", 0.3333, 0.6667, 0.0664], ["N", 0.3333, 0.1667, 0.0664], ["N", 0.5, 0.5, 0.0664], ["N", 0.6667, 0.8333, 0.0664], ["N", 0.5, 0.0, 0.0664], ["N", 0.6667, 0.3333, 0.0664], ["N", 0.8333, 0.6667, 0.0664], ["N", 0.8333, 0.1667, 0.0664], ["Ga", 0.0, 0.5, 0.1066], ["Ga", 0.1667, 0.8333, 0.1066], ["Ga", 0.0, 0.0, 0.1066], ["Ga", 0.1667, 0.3333, 0.1066], ["Ga", 0.3333, 0.6667, 0.1066], ["Ga", 0.3333, 0.1667, 0.1066], ["Ga", 0.5, 0.5, 0.1066], ["Ga", 0.6667, 0.8333, 0.1066], ["Ga", 0.5, 0.0, 0.1066], ["Ga", 0.6667, 0.3333, 0.1066], ["Ga", 0.8333, 0.6667, 0.1066], ["Ga", 0.8333, 0.1667, 0.1066], ["N", 0.1667, 0.6667, 0.1197], ["N", 0.3333, 1.0, 0.1197], ["N", 0.1667, 0.1667, 0.1197], ["N", 0.3333, 0.5, 0.1197], ["N", 0.5, 0.8333, 0.1197], ["N", 0.5, 0.3333, 0.1197], ["N", 0.6667, 0.6667, 0.1197], ["N", 0.8333, 1.0, 0.1197], ["N", 0.6667, 0.1667, 0.1197], ["N", 0.8333, 0.5, 0.1197], ["N", 0.0, 0.8333, 0.1197], ["N", 1.0, 0.3333, 0.1197], ["Ga", 0.1667, 0.6667, 0.1599], ["Ga", 0.3333, 1.0, 0.1599], ["Ga", 0.1667, 0.1667, 0.1599], ["Ga", 0.3333, 0.5, 0.1599], ["Ga", 0.5, 0.8333, 0.1599], ["Ga", 0.5, 0.3333, 0.1599], ["Ga", 0.6667, 0.6667, 0.1599], ["Ga", 0.8333, 1.0, 0.1599], ["Ga", 0.6667, 0.1667, 0.1599], ["Ga", 0.8333, 0.5, 0.1599], ["Ga", 0.0, 0.8333, 0.1599], ["Ga", 1.0, 0.3333, 0.1599], ["N", 0.0, 0.5, 0.173], ["N", 0.1667, 0.8333, 0.173], ["N", 0.0, 0.0, 0.173], ["N", 0.1667, 0.3333, 0.173], ["N", 0.3333, 0.6667, 0.173], ["N", 0.3333, 0.1667, 0.173], ["N", 0.5, 0.5, 0.173], ["N", 0.6667, 0.8333, 0.173], ["N", 0.5, 0.0, 0.173], ["N", 0.6667, 0.3333, 0.173], ["N", 0.8333, 0.6667, 0.173], ["N", 0.8333, 0.1667, 0.173], ["Ga", 0.0, 0.5, 0.2131], ["Ga", 0.1667, 0.8333, 0.2131], ["Ga", 0.0, 0.0, 0.2131], ["Ga", 0.1667, 0.3333, 0.2131], ["Ga", 0.3333, 0.6667, 0.2131], ["Ga", 0.3333, 0.1667, 0.2131], ["Ga", 0.5, 0.5, 0.2131], ["Ga", 0.6667, 0.8333, 0.2131], ["Ga", 0.5, 0.0, 0.2131], ["Ga", 0.6667, 0.3333, 0.2131], ["Ga", 0.8333, 0.6667, 0.2131], ["Ga", 0.8333, 0.1667, 0.2131], ["N", 0.1667, 0.6667, 0.2263], ["N", 0.3333, 1.0, 0.2263], ["N", 0.1667, 0.1667, 0.2263], ["N", 0.3333, 0.5, 0.2263], ["N", 0.5, 0.8333, 0.2263], ["N", 0.5, 0.3333, 0.2263], ["N", 0.6667, 0.6667, 0.2263], ["N", 0.8333, 1.0, 0.2263], ["N", 0.6667, 0.1667, 0.2263], ["N", 0.8333, 0.5, 0.2263], ["N", 0.0, 0.8333, 0.2263], ["N", 1.0, 0.3333, 0.2263], ["H", 0.3333, 1.0, 0.2472], ["H", 0.1667, 0.1667, 0.2472], ["H", 0.3333, 0.5, 0.2472], ["H", 0.5, 0.8333, 0.2472], ["H", 0.6667, 0.6667, 0.2472], ["H", 0.6667, 0.1667, 0.2472], ["H", 0.8333, 0.5, 0.2472], ["H", 0.0, 0.8333, 0.2472], ["H", 1.0, 0.3333, 0.2472], ["O", 0.1087, 0.5438, 0.807], ["O", 0.8225, 0.6957, 0.6136], ["O", 0.7046, 0.2419, 0.8751], ["O", 0.1881, 0.9531, 0.7515], ["O", 0.8293, 0.1751, 0.6154], ["Ge", 0.2465, 0.0054, 0.7841], ["O", 0.102, 0.5497, 0.9325], ["O", 0.315, 0.1333, 0.611], ["O", 0.9625, 0.7366, 0.8532], ["Ge", 0.9173, 0.1006, 0.6923], ["O", 0.71, 0.4736, 0.6726], ["O", 0.3899, 0.062, 0.919], ["O", 0.5799, 0.7629, 0.713], ["Ge", 0.5511, 0.7448, 0.6774], ["O", 0.6146, 0.1526, 0.6582], ["O", 0.3118, 0.7051, 0.7637], ["Ge", 0.9942, 0.3779, 0.9469], ["O", 0.2092, 0.8514, 0.961], ["O", 0.7973, 0.6923, 0.7172], ["O", 0.2714, 0.2236, 0.6551], ["O", 0.1256, 0.3499, 0.9613], ["O", 0.2531, 0.3419, 0.7037], ["O", 0.4703, 0.5755, 0.8656], ["Ge", 0.7776, 0.3482, 0.9043], ["O", 0.509, 0.9784, 0.9618], ["Ge", 0.1273, 0.8589, 0.8401], ["O", 0.9074, 0.5181, 0.712], ["Ge", 0.4783, 0.2245, 0.9349], ["O", 0.3327, 0.5214, 0.9144], ["O", 0.9441, 0.2611, 0.7061], ["O", 0.2344, 0.785, 0.844], ["O", 0.841, 0.9928, 0.7226], ["O", 0.3413, 0.1406, 0.7079], ["Ge", 0.8412, 0.6062, 0.6921], ["O", 0.3941, 0.9804, 0.7889], ["O", 0.1458, 0.0586, 0.9027], ["O", 0.6844, 0.3556, 0.615], ["O", 0.4846, 0.003, 0.614], ["O", 0.4625, 0.2035, 0.9703], ["Ge", 0.3617, 0.9232, 0.9413], ["O", 0.3411, 0.669, 0.6123], ["O", 0.6152, 0.622, 0.9202], ["O", 0.6578, 0.3205, 0.9301], ["O", 0.8401, 0.156, 0.9631], ["O", 0.883, 0.0528, 0.9134], ["Ge", 0.2643, 0.295, 0.8004], ["O", 0.6854, 0.7282, 0.6616], ["Ge", 0.8465, 0.5587, 0.8585], ["Ge", 0.7098, 0.8692, 0.7909], ["Ge", 0.9558, 0.0975, 0.8344], ["O", 0.8654, 0.0031, 0.805], ["O", 0.945, 0.2255, 0.8537], ["Ge", 0.4324, 0.8797, 0.7637], ["O", 0.7319, 0.854, 0.9582], ["O", 0.1253, 0.291, 0.6111], ["Ge", 0.2313, 0.1857, 0.69], ["O", 0.9419, 0.9764, 0.8598], ["Ge", 0.8142, 0.2672, 0.8467], ["O", 0.4019, 0.3176, 0.9202], ["Ge", 0.747, 0.8133, 0.7264], ["Ge", 0.5327, 0.351, 0.8401], ["Ge", 0.4596, 0.4863, 0.9328], ["Ge", 0.1931, 0.6009, 0.6312], ["Ti", 0.6045, 0.1418, 0.7951], ["O", 0.2164, 0.2931, 0.8748], ["O", 0.0129, 0.1871, 0.6555], ["Ge", 0.9976, 0.43, 0.7169], ["O", 0.9644, 0.7381, 0.6703], ["Ge", 0.2956, 0.9798, 0.7225], ["O", 0.6701, 0.8493, 0.6136], ["Ge", 0.4957, 0.6093, 0.8302], ["Ge", 0.1435, 0.8065, 0.6713], ["Ge", 0.321, 0.9875, 0.6239], ["Ti", 0.7169, 0.3414, 0.6501], ["Ge", 0.2172, 0.6262, 0.8347], ["O", 0.8892, 0.3649, 0.6558], ["O", 0.1882, 0.8256, 0.706], ["O", 0.1101, 0.8934, 0.8056], ["O", 0.1872, 0.6859, 0.66], ["O", 0.174, 0.5381, 0.7072], ["O", 0.4283, 0.4195, 0.8207], ["O", 0.3476, 0.7964, 0.9171], ["O", 0.5271, 0.5452, 0.6143], ["O", 0.3702, 0.658, 0.9634], ["O", 0.3761, 0.6575, 0.8198], ["O", 0.5076, 0.8596, 0.6615], ["Ge", 0.6754, 0.6977, 0.6259], ["O", 0.8986, 0.417, 0.9702], ["O", 0.1904, 0.8257, 0.6109], ["O", 0.889, 0.8108, 0.9114], ["O", 0.6805, 0.2319, 0.768], ["O", 0.555, 0.249, 0.8178], ["O", 0.1912, 0.5326, 0.8656], ["O", 0.7329, 0.1486, 0.821], ["O", 0.1306, 0.1946, 0.8227], ["O", 0.3163, 0.1868, 0.7857], ["O", 0.0562, 0.0588, 0.6944], ["O", 0.4459, 0.2688, 0.8703], ["Ti", 0.1754, 0.5275, 0.7737], ["O", 0.0256, 0.4414, 0.7531], ["Ge", 0.7695, 0.7303, 0.9382], ["O", 0.0384, 0.4838, 0.6121], ["Ge", 0.9814, 0.3074, 0.6344], ["O", 0.4103, 0.5795, 0.6723], ["O", 0.247, 0.4095, 0.7797], ["O", 0.652, 0.7392, 0.8176], ["O", 0.0125, 0.0214, 0.9626], ["O", 0.7696, 0.0267, 0.6702], ["Ge", 0.265, 0.1607, 0.8769], ["Ge", 0.2982, 0.4716, 0.8781], ["Ge", 0.8739, 0.0326, 0.949], ["O", 0.5927, 0.9337, 0.7822], ["O", 0.4617, 0.4605, 0.9668], ["O", 0.2301, 0.0293, 0.8524], ["O", 0.4444, 0.9703, 0.7339], ["O", 0.2643, 0.9716, 0.6582], ["O", 0.1605, 0.4473, 0.6516], ["O", 0.0272, 0.0033, 0.6152], ["Ge", 0.9652, 0.9758, 0.8956], ["O", 0.9012, 0.3081, 0.9162], ["O", 0.8932, 0.4498, 0.8408], ["Ti", 0.645, 0.0182, 0.6451], ["O", 0.8163, 0.6486, 0.9622], ["Ge", 0.2461, 0.4715, 0.6842], ["Ge", 0.1301, 0.1584, 0.6322], ["Ge", 0.2787, 0.6363, 0.9336], ["O", 0.8406, 0.5227, 0.8936], ["O", 0.7274, 0.7863, 0.7627], ["O", 0.6766, 0.5169, 0.847]]}, "structure_after_r2scan": {"lattice_angstrom": [[9.567, 5.524, 0.0], [-9.567, 5.524, 0.0], [0.0, 0.0, 48.739]], "sites_fractional": [["Ga", 0.0021, 0.4977, 0.5743], ["Ga", 0.1653, 0.8282, 0.5735], ["Ga", 0.0035, 0.998, 0.5771], ["Ga", 0.1642, 0.3284, 0.5736], ["Ga", 0.3351, 0.6653, 0.5746], ["Ga", 0.3352, 0.1636, 0.574], ["Ga", 0.5032, 0.504, 0.5771], ["Ga", 0.6679, 0.8367, 0.5757], ["Ga", 0.4983, 0.9974, 0.5755], ["Ga", 0.6679, 0.334, 0.5776], ["Ga", 0.832, 0.6688, 0.5766], ["Ga", 0.8329, 0.1655, 0.5766], ["N", 0.1669, 0.6624, 0.5614], ["N", 0.334, 0.9964, 0.5612], ["N", 0.168, 0.1639, 0.5619], ["N", 0.3328, 0.496, 0.5627], ["N", 0.5008, 0.8335, 0.5623], ["N", 0.5024, 0.3353, 0.5636], ["N", 0.667, 0.6697, 0.5619], ["N", 0.8375, 0.0016, 0.5634], ["N", 0.6659, 0.1658, 0.5635], ["N", 0.8352, 0.5013, 0.5638], ["N", 0.0001, 0.8322, 0.5625], ["N", 0.9974, 0.3298, 0.5618], ["Ga", 0.1667, 0.666, 0.5219], ["Ga", 0.3338, 0.9996, 0.5218], ["Ga", 0.1664, 0.1656, 0.5223], ["Ga", 0.3339, 0.4994, 0.5226], ["Ga", 0.5006, 0.8338, 0.5224], ["Ga", 0.501, 0.3345, 0.5232], ["Ga", 0.6667, 0.6672, 0.5226], ["Ga", 0.8343, 0.0004, 0.5231], ["Ga", 0.6666, 0.1669, 0.5231], ["Ga", 0.8333, 0.5005, 0.5232], ["Ga", 0.9993, 0.8333, 0.5227], ["Ga", 0.9991, 0.3325, 0.5221], ["N", 0.0, 0.5, 0.5093], ["N", 0.1667, 0.8333, 0.5093], ["N", 0.0, 0.0, 0.5093], ["N", 0.1667, 0.3333, 0.5093], ["N", 0.3333, 0.6667, 0.5093], ["N", 0.3333, 0.1667, 0.5093], ["N", 0.5, 0.5, 0.5093], ["N", 0.6667, 0.8333, 0.5093], ["N", 0.5, 0.0, 0.5093], ["N", 0.6667, 0.3333, 0.5093], ["N", 0.8333, 0.6667, 0.5093], ["N", 0.8333, 0.1667, 0.5093], ["Ga", 0.0, 0.5, 0.4691], ["Ga", 0.1667, 0.8333, 0.4691], ["Ga", 0.0, 0.0, 0.4691], ["Ga", 0.1667, 0.3333, 0.4691], ["Ga", 0.3333, 0.6667, 0.4691], ["Ga", 0.3333, 0.1667, 0.4691], ["Ga", 0.5, 0.5, 0.4691], ["Ga", 0.6667, 0.8333, 0.4691], ["Ga", 0.5, 0.0, 0.4691], ["Ga", 0.6667, 0.3333, 0.4691], ["Ga", 0.8333, 0.6667, 0.4691], ["Ga", 0.8333, 0.1667, 0.4691], ["N", 0.1667, 0.6667, 0.456], ["N", 0.3333, 1.0, 0.456], ["N", 0.1667, 0.1667, 0.456], ["N", 0.3333, 0.5, 0.456], ["N", 0.5, 0.8333, 0.456], ["N", 0.5, 0.3333, 0.456], ["N", 0.6667, 0.6667, 0.456], ["N", 0.8333, 1.0, 0.456], ["N", 0.6667, 0.1667, 0.456], ["N", 0.8333, 0.5, 0.456], ["N", 0.0, 0.8333, 0.456], ["N", 1.0, 0.3333, 0.456], ["Ga", 0.1667, 0.6667, 0.4158], ["Ga", 0.3333, 1.0, 0.4158], ["Ga", 0.1667, 0.1667, 0.4158], ["Ga", 0.3333, 0.5, 0.4158], ["Ga", 0.5, 0.8333, 0.4158], ["Ga", 0.5, 0.3333, 0.4158], ["Ga", 0.6667, 0.6667, 0.4158], ["Ga", 0.8333, 1.0, 0.4158], ["Ga", 0.6667, 0.1667, 0.4158], ["Ga", 0.8333, 0.5, 0.4158], ["Ga", 0.0, 0.8333, 0.4158], ["Ga", 1.0, 0.3333, 0.4158], ["N", 0.0, 0.5, 0.4027], ["N", 0.1667, 0.8333, 0.4027], ["N", 0.0, 0.0, 0.4027], ["N", 0.1667, 0.3333, 0.4027], ["N", 0.3333, 0.6667, 0.4027], ["N", 0.3333, 0.1667, 0.4027], ["N", 0.5, 0.5, 0.4027], ["N", 0.6667, 0.8333, 0.4027], ["N", 0.5, 0.0, 0.4027], ["N", 0.6667, 0.3333, 0.4027], ["N", 0.8333, 0.6667, 0.4027], ["N", 0.8333, 0.1667, 0.4027], ["Ga", 0.0, 0.5, 0.3625], ["Ga", 0.1667, 0.8333, 0.3625], ["Ga", 0.0, 0.0, 0.3625], ["Ga", 0.1667, 0.3333, 0.3625], ["Ga", 0.3333, 0.6667, 0.3625], ["Ga", 0.3333, 0.1667, 0.3625], ["Ga", 0.5, 0.5, 0.3625], ["Ga", 0.6667, 0.8333, 0.3625], ["Ga", 0.5, 0.0, 0.3625], ["Ga", 0.6667, 0.3333, 0.3625], ["Ga", 0.8333, 0.6667, 0.3625], ["Ga", 0.8333, 0.1667, 0.3625], ["N", 0.1667, 0.6667, 0.3494], ["N", 0.3333, 1.0, 0.3494], ["N", 0.1667, 0.1667, 0.3494], ["N", 0.3333, 0.5, 0.3494], ["N", 0.5, 0.8333, 0.3494], ["N", 0.5, 0.3333, 0.3494], ["N", 0.6667, 0.6667, 0.3494], ["N", 0.8333, 1.0, 0.3494], ["N", 0.6667, 0.1667, 0.3494], ["N", 0.8333, 0.5, 0.3494], ["N", 0.0, 0.8333, 0.3494], ["N", 1.0, 0.3333, 0.3494], ["H", 0.3333, 1.0, 0.3285], ["H", 0.1667, 0.1667, 0.3285], ["H", 0.3333, 0.5, 0.3285], ["H", 0.5, 0.8333, 0.3285], ["H", 0.6667, 0.6667, 0.3285], ["H", 0.6667, 0.1667, 0.3285], ["H", 0.8333, 0.5, 0.3285], ["H", 0.0, 0.8333, 0.3285], ["H", 1.0, 0.3333, 0.3285], ["Ga", 0.9895, 0.4953, 0.0021], ["Ga", 0.1717, 0.8365, 0.9981], ["Ga", 0.006, 0.0038, 0.9998], ["Ga", 0.1624, 0.3374, 0.9979], ["Ga", 0.3333, 0.6654, 0.9999], ["Ga", 0.3455, 0.1745, 0.0008], ["Ga", 0.4948, 0.5013, 0.0028], ["Ga", 0.6694, 0.8364, 0.9996], ["Ga", 0.4989, 0.0008, 0.9984], ["Ga", 0.6625, 0.3335, 0.0025], ["Ga", 0.8312, 0.6675, 0.9997], ["Ga", 0.8343, 0.1709, 0.0013], ["N", 0.1637, 0.665, 0.0117], ["N", 0.3345, 0.0013, 0.0133], ["N", 0.1741, 0.1735, 0.0112], ["N", 0.3268, 0.499, 0.0141], ["N", 0.502, 0.8344, 0.0124], ["N", 0.5037, 0.341, 0.0158], ["N", 0.6651, 0.6701, 0.0127], ["N", 0.8351, 0.0012, 0.0131], ["N", 0.6648, 0.1674, 0.0126], ["N", 0.8265, 0.5028, 0.0145], ["N", 0.0025, 0.8339, 0.0117], ["N", 0.9993, 0.3326, 0.0148], ["Ga", 0.1667, 0.6669, 0.0526], ["Ga", 0.3334, 0.9997, 0.053], ["Ga", 0.1682, 0.1687, 0.0524], ["Ga", 0.3311, 0.4993, 0.0535], ["Ga", 0.5005, 0.8335, 0.0528], ["Ga", 0.5004, 0.3341, 0.0547], ["Ga", 0.6668, 0.6675, 0.0532], ["Ga", 0.8334, 0.9998, 0.0532], ["Ga", 0.666, 0.1661, 0.0533], ["Ga", 0.8323, 0.5006, 0.054], ["Ga", 0.001, 0.8334, 0.0525], ["Ga", 0.0007, 0.333, 0.0539], ["N", 0.0, 0.5, 0.0664], ["N", 0.1667, 0.8333, 0.0664], ["N", 0.0, 0.0, 0.0664], ["N", 0.1667, 0.3333, 0.0664], ["N", 0.3333, 0.6667, 0.0664], ["N", 0.3333, 0.1667, 0.0664], ["N", 0.5, 0.5, 0.0664], ["N", 0.6667, 0.8333, 0.0664], ["N", 0.5, 0.0, 0.0664], ["N", 0.6667, 0.3333, 0.0664], ["N", 0.8333, 0.6667, 0.0664], ["N", 0.8333, 0.1667, 0.0664], ["Ga", 0.0, 0.5, 0.1066], ["Ga", 0.1667, 0.8333, 0.1066], ["Ga", 0.0, 0.0, 0.1066], ["Ga", 0.1667, 0.3333, 0.1066], ["Ga", 0.3333, 0.6667, 0.1066], ["Ga", 0.3333, 0.1667, 0.1066], ["Ga", 0.5, 0.5, 0.1066], ["Ga", 0.6667, 0.8333, 0.1066], ["Ga", 0.5, 0.0, 0.1066], ["Ga", 0.6667, 0.3333, 0.1066], ["Ga", 0.8333, 0.6667, 0.1066], ["Ga", 0.8333, 0.1667, 0.1066], ["N", 0.1667, 0.6667, 0.1197], ["N", 0.3333, 1.0, 0.1197], ["N", 0.1667, 0.1667, 0.1197], ["N", 0.3333, 0.5, 0.1197], ["N", 0.5, 0.8333, 0.1197], ["N", 0.5, 0.3333, 0.1197], ["N", 0.6667, 0.6667, 0.1197], ["N", 0.8333, 1.0, 0.1197], ["N", 0.6667, 0.1667, 0.1197], ["N", 0.8333, 0.5, 0.1197], ["N", 0.0, 0.8333, 0.1197], ["N", 1.0, 0.3333, 0.1197], ["Ga", 0.1667, 0.6667, 0.1599], ["Ga", 0.3333, 1.0, 0.1599], ["Ga", 0.1667, 0.1667, 0.1599], ["Ga", 0.3333, 0.5, 0.1599], ["Ga", 0.5, 0.8333, 0.1599], ["Ga", 0.5, 0.3333, 0.1599], ["Ga", 0.6667, 0.6667, 0.1599], ["Ga", 0.8333, 1.0, 0.1599], ["Ga", 0.6667, 0.1667, 0.1599], ["Ga", 0.8333, 0.5, 0.1599], ["Ga", 0.0, 0.8333, 0.1599], ["Ga", 1.0, 0.3333, 0.1599], ["N", 0.0, 0.5, 0.173], ["N", 0.1667, 0.8333, 0.173], ["N", 0.0, 0.0, 0.173], ["N", 0.1667, 0.3333, 0.173], ["N", 0.3333, 0.6667, 0.173], ["N", 0.3333, 0.1667, 0.173], ["N", 0.5, 0.5, 0.173], ["N", 0.6667, 0.8333, 0.173], ["N", 0.5, 0.0, 0.173], ["N", 0.6667, 0.3333, 0.173], ["N", 0.8333, 0.6667, 0.173], ["N", 0.8333, 0.1667, 0.173], ["Ga", 0.0, 0.5, 0.2131], ["Ga", 0.1667, 0.8333, 0.2131], ["Ga", 0.0, 0.0, 0.2131], ["Ga", 0.1667, 0.3333, 0.2131], ["Ga", 0.3333, 0.6667, 0.2131], ["Ga", 0.3333, 0.1667, 0.2131], ["Ga", 0.5, 0.5, 0.2131], ["Ga", 0.6667, 0.8333, 0.2131], ["Ga", 0.5, 0.0, 0.2131], ["Ga", 0.6667, 0.3333, 0.2131], ["Ga", 0.8333, 0.6667, 0.2131], ["Ga", 0.8333, 0.1667, 0.2131], ["N", 0.1667, 0.6667, 0.2263], ["N", 0.3333, 1.0, 0.2263], ["N", 0.1667, 0.1667, 0.2263], ["N", 0.3333, 0.5, 0.2263], ["N", 0.5, 0.8333, 0.2263], ["N", 0.5, 0.3333, 0.2263], ["N", 0.6667, 0.6667, 0.2263], ["N", 0.8333, 1.0, 0.2263], ["N", 0.6667, 0.1667, 0.2263], ["N", 0.8333, 0.5, 0.2263], ["N", 0.0, 0.8333, 0.2263], ["N", 1.0, 0.3333, 0.2263], ["H", 0.3333, 1.0, 0.2472], ["H", 0.1667, 0.1667, 0.2472], ["H", 0.3333, 0.5, 0.2472], ["H", 0.5, 0.8333, 0.2472], ["H", 0.6667, 0.6667, 0.2472], ["H", 0.6667, 0.1667, 0.2472], ["H", 0.8333, 0.5, 0.2472], ["H", 0.0, 0.8333, 0.2472], ["H", 1.0, 0.3333, 0.2472], ["O", 0.0928, 0.5189, 0.8064], ["O", 0.8211, 0.6943, 0.6132], ["O", 0.699, 0.2324, 0.875], ["O", 0.172, 0.935, 0.7514], ["O", 0.8286, 0.172, 0.6148], ["Ge", 0.2307, 0.986, 0.7841], ["O", 0.0959, 0.5447, 0.9308], ["O", 0.3186, 0.1275, 0.611], ["O", 0.9424, 0.7234, 0.8522], ["Ge", 0.9106, 0.0841, 0.6908], ["O", 0.6968, 0.4533, 0.6731], ["O", 0.3822, 0.0583, 0.9191], ["O", 0.5763, 0.7522, 0.7132], ["Ge", 0.5445, 0.729, 0.6777], ["O", 0.6123, 0.1363, 0.6576], ["O", 0.2978, 0.6844, 0.7637], ["Ge", 0.9908, 0.3758, 0.9467], ["O", 0.2047, 0.8466, 0.9609], ["O", 0.7919, 0.6776, 0.7168], ["O", 0.2665, 0.2164, 0.6548], ["O", 0.1223, 0.3478, 0.9609], ["O", 0.2341, 0.3206, 0.7035], ["O", 0.4564, 0.5592, 0.8657], ["Ge", 0.7715, 0.339, 0.9043], ["O", 0.5052, 0.9763, 0.9615], ["Ge", 0.1105, 0.8409, 0.8401], ["O", 0.8944, 0.4984, 0.7128], ["Ge", 0.4729, 0.2211, 0.935], ["O", 0.3215, 0.5121, 0.9144], ["O", 0.9252, 0.2387, 0.7056], ["O", 0.2128, 0.7619, 0.8435], ["O", 0.8405, 0.9788, 0.7218], ["O", 0.33, 0.1245, 0.7082], ["Ge", 0.8304, 0.586, 0.692], ["O", 0.3761, 0.9576, 0.7893], ["O", 0.1327, 0.0455, 0.9032], ["O", 0.6818, 0.3451, 0.6149], ["O", 0.4789, 0.9895, 0.6142], ["O", 0.461, 0.2026, 0.9703], ["Ge", 0.3572, 0.9198, 0.9412], ["O", 0.3393, 0.6616, 0.612], ["O", 0.6022, 0.6182, 0.9213], ["O", 0.652, 0.3114, 0.9299], ["O", 0.8348, 0.1539, 0.9633], ["O", 0.8719, 0.0448, 0.9137], ["Ge", 0.2512, 0.2754, 0.8002], ["O", 0.6783, 0.7127, 0.6617], ["Ge", 0.8327, 0.5458, 0.8585], ["Ge", 0.6954, 0.8493, 0.7907], ["Ge", 0.9421, 0.0822, 0.8343], ["O", 0.8472, 0.9826, 0.8059], ["O", 0.9404, 0.218, 0.8524], ["Ge", 0.4168, 0.8596, 0.7639], ["O", 0.7238, 0.8504, 0.9584], ["O", 0.121, 0.2859, 0.611], ["Ge", 0.2224, 0.1696, 0.6892], ["O", 0.9269, 0.9645, 0.8605], ["Ge", 0.8082, 0.2584, 0.8465], ["O", 0.3987, 0.315, 0.9199], ["Ge", 0.7435, 0.8003, 0.7259], ["Ge", 0.5178, 0.3329, 0.8407], ["Ge", 0.448, 0.4799, 0.9337], ["Ge", 0.1926, 0.5962, 0.6311], ["Ti", 0.5858, 0.1203, 0.7963], ["O", 0.2057, 0.2776, 0.8743], ["O", 0.007, 0.182, 0.6555], ["Ge", 0.9836, 0.4083, 0.7161], ["O", 0.9523, 0.709, 0.6687], ["Ge", 0.2797, 0.9618, 0.7225], ["O", 0.6664, 0.8452, 0.614], ["Ge", 0.4786, 0.59, 0.8302], ["Ge", 0.1329, 0.7926, 0.6705], ["Ge", 0.3168, 0.979, 0.6241], ["Ti", 0.7096, 0.3255, 0.6499], ["Ge", 0.1984, 0.6039, 0.8344], ["O", 0.8857, 0.359, 0.656], ["O", 0.1694, 0.8105, 0.7056], ["O", 0.0943, 0.8765, 0.8057], ["O", 0.1944, 0.6844, 0.6601], ["O", 0.1601, 0.5187, 0.707], ["O", 0.4114, 0.3993, 0.8215], ["O", 0.3432, 0.7936, 0.9168], ["O", 0.5252, 0.5403, 0.6138], ["O", 0.3631, 0.6529, 0.963], ["O", 0.3602, 0.6398, 0.82], ["O", 0.4989, 0.8413, 0.6615], ["Ge", 0.6726, 0.6916, 0.6258], ["O", 0.8988, 0.4198, 0.9697], ["O", 0.186, 0.818, 0.6108], ["O", 0.8742, 0.7997, 0.9113], ["O", 0.6514, 0.203, 0.768], ["O", 0.5359, 0.2294, 0.8182], ["O", 0.1755, 0.5123, 0.8654], ["O", 0.7259, 0.1407, 0.8208], ["O", 0.1156, 0.1701, 0.8218], ["O", 0.3043, 0.1679, 0.7856], ["O", 0.0476, 0.0383, 0.6914], ["O", 0.432, 0.247, 0.8706], ["Ti", 0.1613, 0.5056, 0.7731], ["O", 0.0122, 0.4162, 0.7526], ["Ge", 0.7585, 0.7247, 0.9388], ["O", 0.0366, 0.4805, 0.6123], ["Ge", 0.9778, 0.3041, 0.6339], ["O", 0.406, 0.5607, 0.6746], ["O", 0.2376, 0.3916, 0.7795], ["O", 0.6339, 0.7139, 0.8161], ["O", 0.0051, 0.0162, 0.9622], ["O", 0.7637, 0.0036, 0.6689], ["Ge", 0.2515, 0.1431, 0.8772], ["Ge", 0.285, 0.4557, 0.8785], ["Ge", 0.8661, 0.0287, 0.9493], ["O", 0.5766, 0.9125, 0.7824], ["O", 0.4461, 0.4483, 0.9675], ["O", 0.2142, 0.0095, 0.8531], ["O", 0.4261, 0.9482, 0.7339], ["O", 0.2517, 0.9606, 0.658], ["O", 0.1582, 0.4417, 0.6513], ["O", 0.0266, 0.9994, 0.6148], ["Ge", 0.9526, 0.9659, 0.8961], ["O", 0.8975, 0.3024, 0.9161], ["O", 0.884, 0.4407, 0.8406], ["Ti", 0.6371, 0.9976, 0.6445], ["O", 0.8055, 0.6417, 0.9624], ["Ge", 0.2372, 0.456, 0.6842], ["Ge", 0.1227, 0.1533, 0.6324], ["Ge", 0.2722, 0.6331, 0.9333], ["O", 0.8314, 0.5128, 0.8935], ["O", 0.7222, 0.7747, 0.7623], ["O", 0.6612, 0.4983, 0.8474]]}, "definitions": "The barrier for holes is the channel's valence edge less the insulator's, and that for electrons is the insulator's conduction edge less the channel's. By our own rule, the glass's valence edge passes over one filled level for every 20 anions, which in oxides usually puts it 0.2 to 0.7 eV under the highest, and with nitrogen can put it further. Its conduction edge passes over up to as many empty levels that are spread over fewer than ten atoms.", "run_times": ["r²SCAN and HSE06 on the channel's crystal (4 atoms): 11 s on 16 vCPUs (Intel Xeon).", "melt, quench and vibrations of the glass with PET-MAD, 6 runs (114 atoms): 1,868 to 2,656 s each on 4 vCPUs (AMD EPYC).", "r²SCAN relaxation of the glass in the DFT code, 6 runs (114 atoms): 169 to 753 s each on 16 vCPUs (AMD EPYC).", "levels of the glass in the DFT code, once with HSE06 and twice with dielectric-dependent PBE0, 6 runs (114 atoms): 479 to 889 s each on 16 vCPUs (AMD EPYC, Intel Xeon).", "melt and quench of the insulator on the channel with PET-MAD, 10 runs (297 atoms): 1,477 to 2,545 s each on 16 vCPUs (AMD EPYC).", "r²SCAN relaxation of the stack in the DFT code, 10 runs (387 atoms): 447 to 1,487 s each on 16 vCPUs (Intel Xeon)."]}